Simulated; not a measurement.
{"formula": "ThRu3B2", "space_group": "P6/mmm", "property": "optical response and colour of a metal", "method": {"name": "r²SCAN", "program": "dft", "known_error": "In our tests on 21 metals, its reflectance near 633 nm missed the measured one by 4 percentage points in the median, but by 19 to 28 in copper, TiN and AuAl₂, and in an earlier test by 38 in VN."}, "notes": ["The spectrum is that of independent particles, without local fields or spin–orbit coupling. The free electrons' damping isn't calculated, but taken as 0.1 eV. The transitions between bands are smeared by 0.1 eV, and their lifetimes, which would smooth peaks and dips, are left out.", "A reflectance is a flat surface's at normal incidence, and the colour is that of its mirror reflection in daylight. They and ε are means over polarisations. The film is free-standing and has that mean ε, and the sunlight is AM1.5G. The sphere is far smaller than the wavelength, and a value for a range is a mean over photon energy. The dip is the lowest clear local minimum from 390 to 750 nm, and its place is only rough.", "The lowest plasmon is taken as the first energy at which ε₁ rises through zero with an ε₂ under 2, or under 5 if that zero is sharp. The strongest peak of energy loss can lie far higher. Over 8 eV ε₁ often grazes zero, so the plasmon can be many eV wide, and another zero could have counted. Its energy hasn't been tested against measurement."], "structure": {"cell": {"a": 5.515, "c": 3.075}, "sites": [["Th", "1a", 0, 0, 0], ["Ru", "3g", 0.5, 0, 0.5], ["B", "2c", "1/3", "2/3", 0]], "relaxed_in": "r²SCAN", "starting_structure": "a measured one from the Crystallography Open Database"}, "values": {"unscreened_plasma_energy_of_free_electrons_eV": 4.44, "least_unscreened_plasma_energy_over_polarisations_eV": 3.8, "polarisation_of_plasmon_and_onset": "along c", "lowest_plasmon_eV": 13.24, "interband_onset_eV": null, "reflectance_percent": {"450 nm": 45, "550 nm": 50, "633 nm": 47, "650 nm": 46}, "permittivity_at_633_nm": {"ε1": 8.9, "ε2": 19}, "dip_in_reflectance": {"wavelength_nm": 450, "reflectance_percent": 45}, "interband_ε2": {"0.5 eV": 34, "0.75 eV": 40, "1 eV": 38, "1.25 eV": 28, "1.5 eV": 23, "2 eV": 20, "3 eV": 18, "5 eV": 10}, "colour_CIELAB": {"L*": 76, "a*": -2, "b*": 4, "C*": 4}, "sunlight_absorbed_by_an_opaque_piece_percent": 44, "daylight_through_a_10_nm_film_percent": 22, "width_of_hyperbolic_range_eV": 0.0, "absorption_of_a_small_sphere_in_water_um2_per_um3": {"400 to 700 nm": 11, "700 to 1350 nm": 5.5}, "mean_interband_ε2_from_800_to_2500_nm": 33}, "ground_state": {"method": "r²SCAN", "program": "dft", "energy_above_hull_meV_per_atom": 18, "magnetic_order": "none"}, "notes_on_the_results": {"notes": ["The free electrons' plasma energy is 4.44 eV (3.8 across c and 5.5 along c). The plasmon is given for light polarised along c, where the crystal conducts best. That polarisation's ε₁ first rises through zero at 1.19 eV, but with an ε₂ of 9.9 that is too damped to count as a plasmon. The lowest zero that is sharp, or has little loss, is the plasmon at 13.24 eV.", "Up to 8 eV, the mean ε₂ of the transitions between bands has local peaks of 22 at 2.1 eV and 24 at 3.4 eV. For light polarised along c, the ε₂ of the transitions between bands is already over 1 at 0.3 eV, the lowest energy that is looked at, so no onset is given. A clear window, in which it stays under 1 just above the plasmon, is looked for only where the plasmon lies under 5 eV.", "At 633 nm, by axis, ε is 6.9 + 14i across c and 13 + 29i along c. Depending on the polarisation, it reflects 42% across c and 55% along c, a contrast of 13 points.", "Between 0.5 and 5 eV, a small sphere of it in water absorbs with its most prominent peak at 1.80 eV, where its cross-section for each volume is 11 μm² per μm³ and ε is −0.21 + 13i for the polarisation that absorbs most. By 5 eV that cross-section has risen further, to 48. The sphere's plasmon needs ε₁ near −3.5 and a small ε₂.", "From 1.20 eV to 1.80 eV, ε₁ is negative for one polarisation and positive for another, and that is the widest of several such stretches. But to count as hyperbolic it has to be larger in size than ε₂ in both, and no such range is 0.05 eV wide. Within that stretch it comes nearest at 1.60 eV, where ε is −9.7 + 20i across c and 19 + 16i along c."]}, "run_times": {"this_property": ["r²SCAN single point with independent-particle optics (6 atoms, 896 k-points, 53 empty bands): 15 min on 4 vCPUs (AMD EPYC)."]}}